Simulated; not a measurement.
{"formula": "LiCaSb", "space_group": "Pnma", "property": "Bader charges", "method": {"name": "r²SCAN, with Bader's analysis of the density", "program": "our DFT code", "known_error": "In our tests on over 100 crystals, our DFT code's and VASP's mean charges of an element differed by 0.01 e in the median, and by about 0.3 e at most, in perchlorates, where our DFT code's match a calculation with all the electrons."}, "notes": ["A Bader charge is not an oxidation state: in a salt it's usually smaller, and in an alloy it also counts how the atoms share the space.", "Our own script averages the atoms' charges, and gives any maximum of the density on a bond between two like atoms of a non-metal or metalloid to those atoms.", "The values leave out spin–orbit coupling.", "The remaining notes are on the crystal's structure and ground state.", "With spin–orbit coupling a gap in r²SCAN is usually too narrow, so it needn't be nearer the real one than the gap without."], "caution": "The crystal's structure or ground state is in some doubt; see the notes after the results.", "values": {"mean_charges_e": {"Li": 0.86, "Ca": 1.4, "Sb": -2.26}, "mean_basin_volumes_Å3": {"Li": 3.9, "Ca": 15.5, "Sb": 54.3}}, "structure": {"cell": {"a": 7.657, "b": 4.626, "c": 8.321}, "sites": [["Li", "4c", 0.1507, 0.25, 0.0721], ["Ca", "4c", 0.0106, 0.25, 0.7023], ["Sb", "4c", 0.2685, 0.25, 0.4002]], "relaxed_in": "r²SCAN", "starting_structure": "a calculated one from the Materials Project"}, "ground_state": {"method": "r²SCAN", "program": "our DFT code", "energy_above_hull_meV_per_atom": 0, "magnetic_order": "none"}, "notes_on_the_results": {"notes": ["The remaining notes are on the crystal's structure and ground state.", "Without spin–orbit coupling, a narrow gap in r²SCAN of a compound of Sb, Te, Hg or Tl can be too wide as well as too narrow."]}, "run_times": {"this_property": ["Our DFT code, r²SCAN single point with Bader charges (12 atoms, 144 k-points): 23 s on 4 vCPUs (AMD EPYC)."]}}